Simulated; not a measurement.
{"formula": "Hf5MoSi4", "space_group": "P4/m", "property": "relaxed structure and formation energy", "method": {"name": "r²SCAN", "program": "dft", "known_error": "On alloys and other crystals with few anions or none in our tests, it missed measured formation enthalpies by 0.05 eV per atom and volumes by 1.5% on average. Its competing phases and elements may have used any of our builds. Put on one zero, their energies agreed within 0.13 meV per atom in nine of ten, but about one magnetic run in fifty ended in another state."}, "notes": ["A learned potential took the relaxation's first steps, and DFT finished it. No distortion of lower symmetry was looked for, except any that an order of spins or orbitals brings, so the crystal may be unstable against one.", "The values with spin–orbit coupling rest on a further run, with no atom moved. All the others leave it out.", "The hull is built from a list of measured and predicted phases of these elements, in the same method. Most of those were relaxed by a learned potential and then loosely by DFT, which in a few left the potential's cell as it was.", "In our tests the cohesive energies of 22 transition metals missed by 0.4 eV per atom on average, and a compound carries its elements' errors in proportion.", "The states at the Fermi level are averaged over about 0.1 eV.", "A label such as Hf1 counts that element's sites, in the structure's order.", "The formation energy is relative to hcp Hf, bcc Mo and diamond Si.", "Our list of phases has no other structure of this formula, so none was compared."], "structure": {"cell": {"a": 6.828, "c": 3.698}, "sites": [["Hf", "1a", 0, 0, 0], ["Hf", "4k", 0.1814, 0.3319, 0.5], ["Mo", "1c", 0.5, 0.5, 0], ["Si", "4j", 0.1261, 0.624, 0]], "relaxed_in": "r²SCAN", "before_relaxation": {"source": "a calculated one, made by putting other elements into a structure from the Materials Project or the Crystallography Open Database and relaxing it with the learned potential PET-OMat", "space_group": "P4/m", "cell": {"a": 6.844, "c": 3.716}, "sites": [["Hf", "1a", 0, 0, 0], ["Hf", "4k", 0.1796, 0.3296, 0.5], ["Mo", "1c", 0.5, 0.5, 0], ["Si", "4j", 0.1278, 0.6233, 0]]}}, "values": {"formation_energy_eV_per_atom": -0.821, "energy_above_hull_meV_per_atom": 7, "cohesive_energy_eV_per_atom": 6.43, "band_gap_eV": 0.0, "states_at_fermi_level_per_eV_per_atom": 0.37, "unenhanced_sommerfeld_coefficient_mJ_per_K2_per_mol_of_atoms": 0.88, "density_g_per_cm3": 10.6, "volume_Å3_per_atom": 17.24, "magnetic_order": "none", "formation_energy_with_spin_orbit_eV_per_atom": -0.824, "band_gap_with_spin_orbit_eV": 0.0, "states_at_fermi_level_with_spin_orbit_per_eV_per_atom": 0.38, "dimensions_of_bonding": 3, "is_polar": false, "nearest_neighbours_Å": {"Si–Si": 2.42, "Hf–Si": 2.68, "Mo–Si": 2.69}, "neighbours": {"Hf1": "4 Si at 2.71 Å and 10 Hf (8 at 3.18 and 2 at 3.70 Å)", "Hf2": "6 Si (2 at 2.68, 2 at 2.75 and 2 at 2.81 Å), 2 Mo at 3.08 Å and 9 Hf at 3.18 to 3.70 Å", "Mo": "4 Si at 2.69 Å and 8 Hf at 3.08 Å [distorted cuboctahedron]", "Si": "1 Si at 2.42 Å, 7 Hf at 2.68 to 2.81 Å and 1 Mo at 2.69 Å"}, "shortest_distances_of_other_pairs_Å": {"Mo–Mo": 3.7}, "lowest_mixture_of_other_formulas": [{"formula": "Hf3Si2", "space_group": "P4/mbm", "share_of_atoms": 0.5, "formation_energy_eV_per_atom": -0.843, "structure_is_from": "the Materials Project"}, {"formula": "Hf2MoSi2", "space_group": "P4/mbm", "share_of_atoms": 0.5, "formation_energy_eV_per_atom": -0.812, "structure_is_from": "OQMD"}], "energy_above_that_mixture_meV_per_atom": 7}, "notes_on_the_results": {"notes": ["No lower state came from starting with parallel spins."]}, "run_times": {"relaxation_and_ground_state": ["r²SCAN single point, 5 runs (10 atoms): from 5 s (180 k-points, light settings) to 31 s (180 k-points, spin-polarised, light settings) on 4 vCPUs, summing to 95 s.", "r²SCAN relaxation (10 atoms, 216 k-points, 5 steps): 8 s on 16 vCPUs (AMD EPYC).", "r²SCAN single point with band energies (10 atoms, 252 k-points, bands at 189 k-points): 10 s on 16 vCPUs (AMD EPYC).", "r²SCAN single point with density of states (10 atoms, 108 k-points, 864-point k-mesh for the density of states): 8 s on 16 vCPUs (AMD EPYC).", "r²SCAN+SOC single point with density of states (10 atoms, 108 k-points, 864-point k-mesh for the density of states): 17 s on 16 vCPUs (AMD EPYC).", "Together these used 18 vCPU-minutes."]}}